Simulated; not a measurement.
{"formula": "LiIO4", "space_group": "P2_1/c", "property": "orbital make-up of the electronic states", "method": {"name": "r²SCAN, with Löwdin's projections of the states", "program": "our DFT code", "known_error": "In our tests on 61 crystals, our DFT code and VASP agreed within 0.05 eV on a centre and 1 point on a share nine times in ten, but another choice of orbitals often changes a share by 10 to 60% of itself, and typically moves a centre by 0.1 eV, or by 0.3 for an early metal's d and 0.7 for a metal's p."}, "notes": ["Our DFT code projects the states on free atoms' orbitals, made orthogonal by Löwdin's method, and our own script averages over energy, so counts and shares are approximate.", "A shell's centre is the mean energy of the middle 80% of its filled states, over all its element's atoms, and its marks are the means around their 10% and 90% points. Its count includes its share of the bonds, so a formally empty shell has one too.", "What a shell has below the lowest energy that is counted, as in the 2s bands of N, O and F, is left out, so its count can be short.", "Energies are from the valence-band top, and states are counted down to −12 eV. A shell may have gaps between its marks, so its centre is a mean and needn't be a level. Weight in a distant band can pull a mark far out, and the centre too.", "The shares of the highest filled and the lowest empty state are means over any states that are degenerate with them. Those within 0.3 eV can differ, since a flatter band nearby can outweigh that state.", "These states are calculated without spin–orbit coupling, which would split I 5p.", "The remaining notes are on the crystal's structure and ground state.", "The gap in r²SCAN is typically 20 to 30% too narrow, by our tests."], "caution": "Some of these results are doubtful; see the notes after them.", "values": {"filled_shells": {"I 5p": {"electrons_per_atom": 1.6, "centre_eV": -4.76, "lower_mark_eV": -5.3, "upper_mark_eV": -3.2}, "O 2p": {"electrons_per_atom": 4.9, "centre_eV": -1.64, "lower_mark_eV": -5.0, "upper_mark_eV": -0.3}}, "shares_within_0.3_eV_of_the_valence_band_top_percent": {"O 2p": 98, "the rest": 2}, "shares_within_0.3_eV_of_the_conduction_band_bottom_percent": {"O 2p": 46, "the rest": 54}, "shares_of_the_highest_filled_state_percent": {"O 2p": 98, "the rest": 2}, "shares_of_the_lowest_empty_state_percent": {"O 2p": 42, "the rest": 58}}, "structure": {"cell": {"a": 5.264, "b": 8.531, "c": 8.355, "beta": 112.83}, "sites": [["Li", "4e", 0.0821, 0.0362, 0.333], ["I", "4e", 0.3523, 0.7048, 0.5702], ["O", "4e", 0.1313, 0.6287, 0.0208], ["O", "4e", 0.2469, 0.5787, 0.3873], ["O", "4e", 0.3032, 0.2339, 0.3724], ["O", "4e", 0.3283, 0.6024, 0.7481]], "relaxed_in": "r²SCAN", "starting_structure": "a measured one from the Crystallography Open Database"}, "ground_state": {"method": "r²SCAN", "program": "our DFT code", "energy_above_hull_meV_per_atom": 151, "magnetic_order": "none"}, "notes_on_the_results": {"notes": ["The rest of the states lies in shells that aren't named, such as most elements' outer s, or in no orbital, as between the atoms. At the conduction-band bottom it is so large that the named shells are a poor description. Most metals' empty p shells aren't projected on, so their neighbours' counts and shares take in part of that weight."]}, "run_times": {"this_property": ["Our DFT code, r²SCAN single point with density of states (24 atoms, 60 k-points, 616-point k-mesh for the density of states): 42 s on 16 vCPUs (AMD EPYC)."]}}